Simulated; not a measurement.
{"formula": "K2Pb3(CO3)3F2", "space_group": "P6_3/mmc", "property": "one free layer's structure and bands, and the energy to peel it off the crystal", "method": {"name": "r²SCAN+rVV10, with HSE06 for the gap that is marked so", "program": "dft", "known_error": "In our tests its exfoliation energies lay within the wide scatter of measurements for three crystals and 35% under the one measurement for a fourth, the gaps of 11 monolayers were on average a fifth narrower than tunnelling spectra give on a substrate (which itself narrows them), and the ionisation energies of three dichalcogenides were within 0.15 eV of the usual values on a substrate, so that with the narrow gaps their affinities came out 0.4 to 0.6 eV too large, while wide-gap BN's ionisation energy was 1.5 eV too small. Those tests were all without HSE06."}, "notes": ["The layer's other figures leave out spin–orbit coupling.", "The shortest contact between the crystal's layers is C–C.", "The layer was relaxed with about 14 Å of vacuum between its images, keeping its symmetry, and wasn't tested for distortions or unstable vibrations. Its cell is converged to about 0.3% by its stress, with any steps made between relaxations in fixed cells.", "The space group and the ground state are the bulk crystal's, as are the sizes of the errors in the later notes, though their warnings about the method hold for the layer too.", "The remaining notes are on the crystal's structure and ground state.", "The gap in r²SCAN+rVV10 is typically 20 to 30% too narrow, by our tests.", "With spin–orbit coupling a gap in r²SCAN+rVV10 is usually too narrow, so it needn't be nearer the real one than the gap without."], "caution": "Some of these results are doubtful; see the notes after them.", "values": {"exfoliation_energy_meV_per_Å2": 37.6, "exfoliation_energy_meV_per_atom": 48, "layer_band_gap_eV": 3.89, "layer_gap_is_direct": true, "layer_valence_top_at": "Γ", "layer_conduction_bottom_at": "Γ", "layer_band_gap_hse06_eV": 4.55, "layer_band_gap_with_spin_orbit_eV": 3.66, "layer_ionisation_energy_eV": 5.42, "layer_electron_affinity_eV": 1.53, "layer_magnetic_order": "none", "layer_thickness_between_outermost_nuclei_Å": 9.32, "layer_strain_when_freed_percent": -0.7, "layer_spacing_in_the_crystal_Å": 11.5, "shortest_contact_between_layers_Å": 2.99}, "structure": {"free_layer": {"layer_group_in_its_standard_setting": "p-6m2", "cell": {"a": 5.233, "b": 5.233, "gamma": 120.0}, "columns": ["element", "x", "y", "height_Å"], "atoms": [["K", 0.3333, 0.6667, -2.241], ["K", 0.3333, 0.6667, 2.241], ["Pb", 0.0, 0.0, -4.662], ["Pb", 0.0, 0.0, 0.0], ["Pb", 0.0, 0.0, 4.662], ["C", 0.6667, 0.3333, -4.238], ["C", 0.6667, 0.3333, 0.0], ["C", 0.6667, 0.3333, 4.238], ["O", 0.5247, 0.0493, -4.247], ["O", 0.5247, 0.4753, -4.247], ["O", 0.9507, 0.4753, -4.247], ["O", 0.5246, 0.0492, 0.0], ["O", 0.5246, 0.4754, 0.0], ["O", 0.9508, 0.4754, 0.0], ["O", 0.5247, 0.0493, 4.247], ["O", 0.5247, 0.4753, 4.247], ["O", 0.9507, 0.4753, 4.247], ["F", 0.0, 0.0, -2.434], ["F", 0.0, 0.0, 2.434]], "relaxed_in": "r²SCAN+rVV10"}, "bulk_crystal": {"cell": {"a": 5.272, "c": 23.001}, "sites": [["K", "4f", "1/3", "2/3", 0.6533], ["Pb", "2c", "1/3", "2/3", 0.25], ["Pb", "4f", "1/3", "2/3", 0.0463], ["C", "2b", 0, 0, 0.25], ["C", "4e", 0, 0, 0.0649], ["O", "6h", 0.8589, 0.7178, 0.25], ["O", "12k", 0.1411, 0.2822, 0.5646], ["F", "4f", "1/3", "2/3", 0.1451]], "relaxed_in": "r²SCAN+rVV10", "starting_structure": "a measured one from the Crystallography Open Database"}}, "ground_state": {"method": "r²SCAN+rVV10", "program": "dft", "energy_above_hull_meV_per_atom": 2, "magnetic_order": "none"}, "notes_on_the_results": {"notes": ["Where the edges lie is less sure than the gap, since other valleys may come close.", "In HSE06, by the DFT code, at the same positions and without spin–orbit coupling, the layer's gap is 4.55 eV, indirect by 0.27 eV. The crystal's gap in HSE06 is 4.64 eV.", "In the DFT code's r²SCAN+rVV10, the layer's gap is 3.66 eV with spin–orbit coupling and 3.88 eV without.", "The remaining notes are on the crystal's structure and ground state.", "The ground state's band edges weren't searched for again with spin–orbit coupling, so its gap with that may be too wide."]}, "run_times": {"this_property": ["r²SCAN+rVV10 single point, 2 runs (38 atoms, 50 k-points): 8 to 18 s each on 16 vCPUs (AMD EPYC).", "r²SCAN+rVV10 single point, 3 runs (19 atoms, cell with vacuum): from 13 s (16 k-points) to 15 s (25 k-points) on 4 vCPUs (AMD EPYC), summing to 42 s.", "r²SCAN+rVV10 relaxation in a fixed cell, 3 runs (19 atoms, 25 k-points, cell with vacuum): from 9 s (5 steps) to 16 s (7 steps) on 16 vCPUs (AMD EPYC), summing to 37 s.", "r²SCAN+rVV10 single point with band energies, 2 runs (19 atoms, 25 k-points, bands at 24 k-points, cell with vacuum): 10 to 12 s each on 16 vCPUs (AMD EPYC).", "r²SCAN+rVV10 single point with band energies, 2 runs (19 atoms, 25 k-points, cell with vacuum): 17 s (bands at 3 k-points) and 19 s (bands at 6 k-points) on 4 vCPUs (AMD EPYC).", "HSE06 single point with band energies, 2 runs (16 k-points): 24 s (19 atoms, bands at 2 k-points, cell with vacuum) and 34 s (38 atoms, bands at 3 k-points) on 16 vCPUs (AMD EPYC).", "r²SCAN+rVV10+SOC single point with band energies, 2 runs (19 atoms, 16 k-points, cell with vacuum): 14 s (with a search for the band edges over many further k-points) and 17 s (bands at 10 k-points) on 16 vCPUs (AMD EPYC).", "Together these used 52 vCPU-minutes."]}}